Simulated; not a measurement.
{"formula": "Tl3Ce2CrSe6", "space_group": "C2/m", "property": "orbital make-up of the electronic states", "method": {"name": "r²SCAN+rVV10, with Löwdin's projections of the states", "program": "our DFT code", "known_error": "In our tests on 61 crystals, our DFT code and VASP agreed within 0.05 eV on a centre and 1 point on a share nine times in ten, but another choice of orbitals often changes a share by 10 to 60% of itself, and typically moves a centre by 0.1 eV, or by 0.3 for an early metal's d and 0.7 for a metal's p."}, "notes": ["Our DFT code projects the states on free atoms' orbitals, made orthogonal by Löwdin's method, and our own script averages over energy, so counts and shares are approximate.", "A shell's centre is the mean energy of the middle 80% of its filled states, over all its element's atoms, and its marks are the means around their 10% and 90% points. Its count includes its share of the bonds, so a formally empty shell has one too.", "Densities of states are of both spins, and are converged to about 5%, except beside narrow peaks and in dips. Those at the Fermi level are averaged over about 0.1 eV, so beside a steep edge they take in its tail.", "The rest of the states lies in shells that aren't named, such as most elements' outer s, or in no orbital, as between the atoms. Most metals' empty p shells aren't projected on, so their neighbours' counts and shares take in part of that weight.", "The d shell of Ce is wide enough to take in part of the neighbours' states, so its weight in the filled states and at the Fermi level can be too high.", "These states are calculated without spin–orbit coupling, which would split Ce 4f, Se 4p and Tl 6p.", "The remaining notes are on the crystal's structure and ground state.", "r²SCAN leaves the 4f electron of trivalent Ce at the Fermi level, which can make an insulator a metal. A partly filled 4f shell has several states in r²SCAN, and a calculation can end in one that is up to 0.1 eV per atom above the lowest.", "Without a U, r²SCAN+rVV10 can turn an insulating sulfide or selenide with moments into a metal, as r²SCAN did GaV₄S₈ in our tests, though most such metals had no gap in HSE06 either.", "r²SCAN+rVV10 can give a metal moments that are too large, or that the real one lacks, and can choose the wrong order."], "caution": "Some of these results are doubtful; see the notes after them.", "structure": {"cell": {"a": 7.191, "b": 12.387, "c": 7.97, "beta": 107.31}, "sites": [["Tl", "2a", 0, 0, 0], ["Tl", "4g", 0, 0.3233, 0], ["Ce", "4h", 0, 0.1653, 0.5], ["Cr", "2d", 0, 0.5, 0.5], ["Se", "4i", 0.2697, 0, 0.7132], ["Se", "8j", 0.215, 0.3505, 0.6981]], "relaxed_in": "r²SCAN+rVV10", "starting_structure": "a calculated one from the Alexandria database"}, "values": {"filled_shells": {"Tl 6s": {"electrons_per_atom": 1.9, "centre_eV": -5.31, "lower_mark_eV": -6.7, "upper_mark_eV": -1.7}, "Tl 6p": {"electrons_per_atom": 1.0, "centre_eV": null, "lower_mark_eV": null, "upper_mark_eV": -2.1}, "Ce 5d": {"electrons_per_atom": 1.8, "centre_eV": null, "lower_mark_eV": null, "upper_mark_eV": -1.9}, "Ce 4f": {"electrons_per_atom": 1.2, "centre_eV": -0.29, "lower_mark_eV": -2.1, "upper_mark_eV": 0.0}, "Cr 3d": {"electrons_per_atom": 4.6, "centre_eV": -2.78, "lower_mark_eV": -4.2, "upper_mark_eV": -1.6}, "Se 4p": {"electrons_per_atom": 4.6, "centre_eV": -2.89, "lower_mark_eV": -4.7, "upper_mark_eV": -1.6}}, "states_at_the_fermi_level_per_eV_per_atom": 0.49, "mean_states_per_eV_per_atom_in_ranges_from_the_fermi_level": {"−1.5 to 0 eV": 0.3, "−0.3 to 0 eV": 0.55, "0 to 0.3 eV": 0.18, "0 to 1.5 eV": 0.64}, "shares_at_the_fermi_level_percent": {"Ce 4f": 88, "Cr 3d": 5, "Se 4p": 2, "Tl 6p": 2, "Ce 5d": 1, "the rest": 1}, "states_at_the_fermi_level_per_eV_per_atom_of_its_element": {"Tl 6s": 0.004, "Tl 6p": 0.042, "Ce 5d": 0.027, "Ce 4f": 2.59, "Cr 3d": 0.3, "Se 4p": 0.024}}, "ground_state": {"method": "r²SCAN+rVV10", "program": "our DFT code", "energy_above_hull_meV_per_atom": 61, "magnetic_order": "ferromagnetic", "kind_of_order_is_decided_in_this_method": false}, "notes_on_the_results": {"notes": ["Part of Tl 6p lies far down, among the s bands, which pull its lower mark down to −13.0 eV, and can pull its centre too, which comes out at −4.89 eV, so neither is given as a value.", "Part of Ce 5d lies far down, among the s bands, which pull its lower mark down to −12.2 eV, and can pull its centre too, which comes out at −4.00 eV, so neither is given as a value.", "Energies are from the Fermi level, and states are counted down to −12 eV, or −17 for Tl 6s, Tl 6p, Ce 5d, Cr 3d and Se 4p. A shell may have gaps between its marks, so its centre is a mean and needn't be a level. Weight in a distant band can pull a mark far out, and the centre too.", "Averaged over about 0.1 eV, the curve that gives the ranges' means has 0.809 at its own Fermi level, so the figures at the Fermi level depend much on how the states are smeared and sampled.", "Within 1.5 eV of the Fermi level the density of states, per eV and atom and averaged over about 0.1 eV, is highest (1.53) at +1.10 eV. Unaveraged, it is under 0.002, as in a gap or a very light band, from about −0.45 to −0.10 eV.", "The remaining notes are on the crystal's structure and ground state.", "The magnetic order is undecided, since the lowest states are too close to rank with confidence."]}, "run_times": {"this_property": ["Our DFT code, r²SCAN+rVV10 single point with density of states (12 atoms, 180 k-points, 1,089-point k-mesh for the density of states, spin-polarised): 5.7 min on 16 vCPUs (Intel Xeon)."]}}